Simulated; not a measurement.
{"formula": "C11H8Br3O7Re", "space_group": "P-1", "property": "effective masses", "method": {"name": "r²SCAN+rVV10 without spin–orbit coupling or phonons, as the bare bands' conductivity masses, averaged over each edge's carriers at 300 K", "program": "The DFT code and BoltzTraP2 26.3.1"}, "notes": ["A carrier's mass is the harmonic mean over directions.", "The distance to the next band is the least at one k-point, among the states within 0.1 eV of the edge.", "A density-of-states mass gives the effective density of states at 300 K, and can lie under the conductivity mass where a band isn't parabolic.", "Spin–orbit coupling on its heavy atoms can change the masses markedly.", "Values are capped at 50 mₑ. A heavier mass is only rough, and the interpolation's noise can make it far too light.", "Coordinates of k are in the reciprocal axes of the conventional cell.", "The remaining notes are on the crystal's structure and ground state.", "In a crystal of molecules, the gap in r²SCAN+rVV10 was typically 35 to 45% narrower than by G₀W₀ in our tests."], "caution": "Some of these results are doubtful; see the notes after them.", "values": {"electron_mass_mₑ": 23, "electron_masses_by_direction_mₑ": {"at 17° from the normal to the bc plane": 12, "at 17° from [1−1−1]": 30, "at 7° from [01−1]": "over 50"}, "electron_density_of_states_mass_mₑ": 12, "effective_density_of_conduction_states_at_300_K_per_cm3": 1.1e+21, "conduction_bottom_at": "Γ", "distance_to_the_next_conduction_band_eV": 0.03, "hole_mass_mₑ": 4.6, "hole_masses_by_direction_mₑ": {"at 15° from [110]": 2.4, "at 17° from the normal to the ab plane": 6.1, "at 19° from [1−1−1]": 16}, "hole_density_of_states_mass_mₑ": 4.6, "effective_density_of_valence_states_at_300_K_per_cm3": 2.5e+20, "valence_top_at": "zone-boundary point k = (0, 0.5, 0)", "distance_to_the_next_valence_band_eV": 0.06}, "structure": {"cell": {"a": 8.902, "b": 9.358, "c": 9.86, "alpha": 108.96, "beta": 95.07, "gamma": 101.62}, "sites": [["Re", "2i", 0.0426, 0.0096, 0.2564], ["H", "2i", 0.0951, 0.874, 0.9303], ["H", "2i", 0.2106, 0.9025, 0.8213], ["H", "2i", 0.2421, 0.6148, 0.6599], ["H", "2i", 0.2441, 0.6812, 0.1965], ["H", "2i", 0.2523, 0.6623, 0.5007], ["H", "2i", 0.3251, 0.9093, 0.6354], ["H", "2i", 0.4261, 0.6674, 0.6102], ["H", "2i", 0.4785, 0.6067, 0.8387], ["C", "2i", 0.0456, 0.1873, 0.4196], ["C", "2i", 0.116, 0.3095, 0.9435], ["C", "2i", 0.1507, 0.4469, 0.067], ["C", "2i", 0.1859, 0.9525, 0.3686], ["C", "2i", 0.2025, 0.2805, 0.8217], ["C", "2i", 0.2147, 0.1373, 0.2162], ["C", "2i", 0.2482, 0.5922, 0.0952], ["C", "2i", 0.3103, 0.6898, 0.6114], ["C", "2i", 0.3266, 0.3909, 0.8035], ["C", "2i", 0.3483, 0.6382, 0.0092], ["C", "2i", 0.3881, 0.5475, 0.882], ["O", "2i", 0.002, 0.195, 0.9339], ["O", "2i", 0.0434, 0.2978, 0.5158], ["O", "2i", 0.136, 0.9464, 0.8825], ["O", "2i", 0.1593, 0.1432, 0.7262], ["O", "2i", 0.2766, 0.9167, 0.4354], ["O", "2i", 0.3204, 0.217, 0.1947], ["O", "2i", 0.3211, 0.8485, 0.6984], ["Br", "2i", 0.0358, 0.439, 0.2188], ["Br", "2i", 0.4194, 0.3129, 0.6374], ["Br", "2i", 0.4489, 0.8534, 0.079]], "relaxed_in": "r²SCAN+rVV10", "starting_structure": "a measured one from the Crystallography Open Database"}, "ground_state": {"method": "r²SCAN+rVV10", "program": "dft", "energy_above_hull_meV_per_atom": 253, "magnetic_order": "none"}, "notes_on_the_results": {"notes": ["Electrons, whose edge lies at Γ: 11.8 mₑ at 17° from the normal to the bc plane, 29.7 at 17° from [1−1−1] and 100 at 7° from [01−1], with a harmonic mean of 23.3. Their density-of-states mass, with all bands and valleys, is 12.2 mₑ. At the edge's own wavevector, the next band lies 0.20 eV higher. Among the states within 0.1 eV of the edge, that vertical distance falls to about 0.03 eV.", "HSE06 puts the conduction bottom at zone-boundary point k = (0, 0.5, −0.5), so the electrons' masses may differ from these.", "With spin–orbit coupling the conduction bottom is at a point near k = (0.08, −0.33, 0.17), so the electrons' masses may differ from these."], "on_the_method": {"known_error": "We have no test on crystals of molecules or on bands as narrow as its electrons' and holes', whose masses depend strongly on the functional, and whose real carriers often hop as small polarons."}}, "run_times": {"this_property": ["r²SCAN+rVV10 single point with band energies, 6 runs (60 atoms, 18 k-points): from 9 s (bands at 14 k-points) to 2.0 min (bands at 320 k-points) on 16 vCPUs, summing to 5.2 min.", "BoltzTraP2, band interpolation and Boltzmann transport (60 atoms, 7 bands, 325 irreducible k-points): 5 s on 4 vCPUs (AMD EPYC).", "Together these used 83 vCPU-minutes."]}}